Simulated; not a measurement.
{"formula": "SrLaAuSe3", "space_group": "P2_1/m", "property": "band gap", "method": {"name": "HSE06, without phonons or spin–orbit coupling, but for the values that name the coupling", "program": "dft", "known_error": "In our tests on 27 semiconductors to which it gave under 1 eV, HSE06 missed the measured gap by 0.2 eV on average."}, "notes": ["The change that spin–orbit coupling makes to the gap is from HSE06 made self-consistent with it."], "values": {"band_gap_eV": 0.96, "gap_type": "direct", "valence_top_at": "Γ", "conduction_bottom_at": "Γ", "least_direct_gap_eV": 0.96, "band_gap_with_spin_orbit_eV": 0.91, "least_direct_gap_with_spin_orbit_eV": 0.91}, "structure": {"cell": {"a": 8.062, "b": 4.226, "c": 10.018, "beta": 103.92}, "sites": [["Sr", "2e", 0.2562, 0.25, 0.2966], ["La", "2e", 0.7035, 0.25, 0.1599], ["Au", "2e", 0.1081, 0.25, 0.586], ["Se", "2e", 0.0323, 0.25, 0.8274], ["Se", "2e", 0.5672, 0.25, 0.8534], ["Se", "2e", 0.7088, 0.25, 0.4618]], "relaxed_in": "r²SCAN+rVV10", "starting_structure": "a calculated one from the Open Quantum Materials Database"}, "ground_state": {"method": "r²SCAN+rVV10", "program": "dft", "energy_above_hull_meV_per_atom": 99, "band_gap_eV": 0.44, "band_gap_with_spin_orbit_eV": 0.4, "magnetic_order": "none"}, "notes_on_the_results": {"notes": ["The coupling changes the ground state's gap by at most a third, and on average narrows its direct gaps by under a third of the least one, so the bands are taken not to be inverted by it.", "The remaining notes are on the crystal's structure and ground state.", "Started from a learned potential's guess instead, DFT relaxes the crystal into another form, with space group P2_1/m and 27.81 Å³ per atom, which is 4 meV per atom lower."]}, "run_times": {"this_property": ["HSE06 single point with band energies, 3 runs (12 atoms): from 15 s (12 k-points, bands at 3 k-points) to 41 s (48 k-points, bands at 2 k-points) on 16 vCPUs (AMD EPYC), summing to 79 s.", "HSE06+SOC single point (12 atoms, 30 k-points): 4.3 min on 16 vCPUs (Intel Xeon).", "Together these used 90 vCPU-minutes."]}}